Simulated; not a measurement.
{"material": "Pb(111) on WB(112) (α-MoB structure)", "family": "metal films on borides", "design": {"metal": "Pb(111)", "substrate": "WB(112)"}, "interface": "Pb(111) on WB(112) (α-MoB structure)", "metal_structure": "fcc", "model": "A clean film on a clean face, at 0 K. It is strained to a common cell with at least six of its atoms to a layer, and never to a smaller one or a multiple of that, even where the two lattices match, so it usually meets the face at many different sites. The work of adhesion is the work to part them, or twice the metal's surface energy if that is less. The contact angle follows from it by the Young–Dupré equation.", "method": "r²SCAN+rVV10 with PAW at 450 eV, in the DFT code. The learned potential PET-MAD searched for the face's reconstruction and the film's placing, and DFT relaxed the lowest that it found, with the ceramic's lower half held and the film's outer layers rigid. There is no dipole correction. Each material's crystal and surface energy, and an insulator's band edges, were calculated once beforehand, and aren't among this design's timed runs.", "check_against_measurements": {"summary": "The work of adhesion was compared with published wetting, mostly read at second hand (Samsonov 1973, Passerone 2006 and 2007, and others). Nearly all is of liquid drops, whose works were divided by 0.78, the median ratio of the liquids' measured tensions to the calculated surface energies. On 18 pairs, changes were 1.21 J/m² off, against 1.36 for predicting none. All 18 were calculated to wet fully, though 13 were measured at over 90°, perhaps on oxidised faces. Each value is then twice the metal's surface energy, whatever the substrate. With one disputed pair, Cu on TiB₂, the method is no better than predicting no change. The height is unchecked. Those pairs are all on TiB₂, ZrB₂ and HfB₂, so the other borides are unchecked, as are films of Sb, Bi and compounds.", "properties": {"work of adhesion": {"bar": "missed, with an error in a change of 1.21 J/m² where at most 0.45 was allowed, and 55% of signs right where 80% were needed", "least_change_taken_as_resolved": "1.3 J/m²"}}}, "work_of_adhesion_J_per_m2": 0.93, "work_to_part_J_per_m2": 1.46, "work_to_part_before_sides_relax_J_per_m2": 1.88, "work_to_part_by_PET_MAD_J_per_m2": 1.22, "given_back_as_sides_relax_J_per_m2": {"film": 0.21, "ceramic": 0.22}, "contact_angle_degrees": 0, "metal_surface_energy_J_per_m2": 0.47, "ceramic_surface_energy_mean_of_both_faces_J_per_m2": 2.81, "first_layer_above_highest_ceramic_atom_angstrom": 2.3, "first_layer_to_nearest_ceramic_atom": {"Pb–B": {"least_angstrom": 2.45, "mean_angstrom": 2.82, "film_atoms": 11, "film_atoms_near_the_least": 6, "near_means_within_angstrom": 0.35}, "Pb–W": {"least_angstrom": 2.96, "mean_angstrom": 3.08, "film_atoms": 11, "film_atoms_near_the_least": 11, "near_means_within_angstrom": 0.35}}, "in_the_top_angstrom_of_a_cell_of_the_bare_face": "4 B and 4 W", "area_angstrom2": 115.5, "film_principal_strains": [0.0563, -0.0642], "angle_as_laid_between_film_shortest_in_plane_bond_and_face_shortest_repeat_degrees": 12.4, "k_mesh": [3, 2, 1], "crystals": ["WB is indexed in I41/amd, with a = 3.124 Å, c = 16.869 Å, as DFT relaxed it. It started from the Crystallography Open Database's entry 9008954, which PET-MAD relaxed first."], "structure_relaxed_by_PET_MAD": {"cell_angstrom": [[0.0, 8.719, 0.0], [-13.252, 0.0, 0.0], [0.0, 0.0, 29.449]], "elements": ["B", "B", "B", "B", "B", "B", "W", "W", "W", "W", "W", "W", "W", "W", "W", "W", "W", "W", "B", "B", "B", "B", "B", "B", "B", "B", "B", "B", "B", "B", "W", "W", "W", "W", "W", "W", "W", "W", "W", "W", "W", "W", "B", "B", "B", "B", "B", "B", "B", "B", "B", "B", "B", "B", "W", "W", "W", "W", "W", "W", "W", "W", "W", "W", "W", "W", "B", "B", "B", "B", "B", "B", "B", "B", "B", "B", "B", "B", "W", "W", "W", "W", "W", "W", "W", "W", "W", "W", "W", "W", "B", "B", "B", "B", "B", "B", "Pb", "Pb", "Pb", "Pb", "Pb", "Pb", "Pb", "Pb", "Pb", "Pb", "Pb", "Pb", "Pb", "Pb", "Pb", "Pb", "Pb", "Pb", "Pb", "Pb", "Pb", "Pb", "Pb", "Pb", "Pb", "Pb", "Pb", "Pb", "Pb", "Pb", "Pb", "Pb", "Pb", "Pb", "Pb", "Pb", "Pb", "Pb", "Pb", "Pb", "Pb", "Pb", "Pb", "Pb"], "positions_angstrom": [[-5.533, 6.413, 5.5], [-1.116, 6.413, 5.5], [-9.951, 6.413, 5.5], [-8.822, 2.053, 5.5], [-4.404, 2.053, 5.5], [-13.239, 2.053, 5.5], [-6.631, 2.634, 5.838], [-2.214, 2.634, 5.838], [-11.049, 2.634, 5.838], [-7.725, 6.994, 5.838], [-3.307, 6.994, 5.838], [-12.142, 6.994, 5.838], [-5.537, 0.02, 6.148], [-1.119, 0.02, 6.148], [-9.954, 0.02, 6.148], [-8.819, 4.379, 6.148], [-4.402, 4.379, 6.148], [-13.236, 4.379, 6.148], [-6.582, 5.002, 5.744], [-2.165, 5.002, 5.744], [-11.0, 5.002, 5.744], [-7.773, 0.642, 5.743], [-3.356, 0.642, 5.743], [-12.191, 0.642, 5.743], [-7.744, 5.796, 7.663], [-3.326, 5.796, 7.663], [-12.161, 5.796, 7.663], [-6.613, 1.437, 7.663], [-2.195, 1.437, 7.663], [-11.03, 1.437, 7.663], [-8.81, 2.096, 7.854], [-4.392, 2.096, 7.854], [-13.227, 2.096, 7.854], [-5.547, 6.456, 7.854], [-1.129, 6.456, 7.854], [-9.964, 6.456, 7.854], [-7.73, 8.185, 8.246], [-3.313, 8.185, 8.246], [-12.148, 8.185, 8.246], [-6.626, 3.826, 8.246], [-2.209, 3.826, 8.246], [-11.044, 3.826, 8.246], [-8.835, 4.491, 8.42], [-4.417, 4.491, 8.42], [0.0, 4.491, 8.42], [-5.522, 0.132, 8.42], [-1.104, 0.132, 8.42], [-9.939, 0.132, 8.42], [-5.529, 5.241, 9.812], [-1.118, 5.231, 9.786], [-9.952, 5.234, 9.802], [-8.827, 0.88, 9.818], [-4.408, 0.88, 9.816], [0.014, 0.88, 9.812], [-6.615, 1.555, 9.966], [-2.195, 1.557, 9.975], [-11.03, 1.553, 9.979], [-7.743, 5.914, 9.959], [-3.327, 5.916, 9.967], [-12.162, 5.911, 9.962], [-5.537, 7.642, 10.376], [-1.116, 7.643, 10.374], [-9.96, 7.638, 10.383], [-8.819, 3.276, 10.378], [-4.402, 3.282, 10.383], [-13.24, 3.275, 10.364], [-6.626, 3.965, 10.579], [-2.217, 3.947, 10.574], [-11.047, 3.954, 10.59], [-7.734, 8.316, 10.573], [-3.314, 8.32, 10.593], [-12.145, 8.314, 10.593], [-7.757, 4.69, 12.035], [-3.34, 4.712, 12.152], [-12.182, 4.716, 12.085], [-6.607, 0.358, 12.202], [-2.176, 0.353, 12.075], [-11.009, 0.338, 12.162], [-8.824, 1.02, 12.087], [-4.42, 1.048, 12.085], [-13.22, 1.038, 12.08], [-5.523, 5.4, 12.084], [-1.133, 5.398, 12.023], [-9.946, 5.399, 12.06], [-7.747, 7.099, 12.441], [-3.324, 7.106, 12.467], [-12.172, 7.094, 12.474], [-6.6, 2.74, 12.445], [-2.19, 2.754, 12.481], [-11.038, 2.756, 12.478], [-8.807, 3.338, 12.662], [-4.392, 3.381, 12.678], [-13.232, 3.416, 12.621], [-5.559, 7.753, 12.654], [-1.125, 7.755, 12.656], [-9.97, 7.713, 12.683], [-2.73, 9.268, 14.768], [-1.244, 15.02, 14.919], [-0.076, 11.397, 14.993], [-5.917, 10.232, 15.101], [-4.957, 6.712, 15.059], [-3.436, 12.519, 15.229], [-9.688, 10.901, 15.148], [-8.409, 8.024, 15.177], [-7.471, 13.435, 14.693], [-12.032, 8.517, 15.102], [-11.117, 13.905, 14.831], [-1.886, 11.969, 18.202], [-0.639, 8.786, 18.125], [0.542, 14.336, 18.221], [-5.513, 12.784, 18.118], [-4.285, 9.605, 18.129], [-3.072, 15.164, 18.219], [-9.137, 13.577, 18.1], [-7.858, 10.431, 18.208], [-6.724, 15.947, 18.235], [-11.485, 11.178, 18.275], [-10.297, 7.987, 18.124], [-1.458, 14.098, 21.089], [-0.253, 10.928, 21.089], [0.952, 7.758, 21.089], [-5.072, 14.891, 21.089], [-3.867, 11.721, 21.089], [-2.662, 8.55, 21.089], [-8.686, 15.684, 21.089], [-7.481, 12.513, 21.089], [-6.277, 9.343, 21.089], [-11.096, 13.306, 21.089], [-9.891, 10.135, 21.089], [-2.261, 10.4, 23.949], [-1.056, 15.948, 23.949], [0.149, 12.778, 23.949], [-5.875, 11.192, 23.949], [-4.67, 8.022, 23.949], [-3.466, 13.57, 23.949], [-9.489, 11.985, 23.949], [-8.285, 8.814, 23.949], [-7.08, 14.363, 23.949], [-11.899, 9.607, 23.949], [-10.694, 15.155, 23.949]]}, "structure_relaxed_by_DFT": {"cell_angstrom": [[0.0, 8.719, 0.0], [-13.252, 0.0, 0.0], [0.0, 0.0, 29.449]], "elements": ["B", "B", "B", "B", "B", "B", "W", "W", "W", "W", "W", "W", "W", "W", "W", "W", "W", "W", "B", "B", "B", "B", "B", "B", "B", "B", "B", "B", "B", "B", "W", "W", "W", "W", "W", "W", "W", "W", "W", "W", "W", "W", "B", "B", "B", "B", "B", "B", "B", "B", "B", "B", "B", "B", "W", "W", "W", "W", "W", "W", "W", "W", "W", "W", "W", "W", "B", "B", "B", "B", "B", "B", "B", "B", "B", "B", "B", "B", "W", "W", "W", "W", "W", "W", "W", "W", "W", "W", "W", "W", "B", "B", "B", "B", "B", "B", "Pb", "Pb", "Pb", "Pb", "Pb", "Pb", "Pb", "Pb", "Pb", "Pb", "Pb", "Pb", "Pb", "Pb", "Pb", "Pb", "Pb", "Pb", "Pb", "Pb", "Pb", "Pb", "Pb", "Pb", "Pb", "Pb", "Pb", "Pb", "Pb", "Pb", "Pb", "Pb", "Pb", "Pb", "Pb", "Pb", "Pb", "Pb", "Pb", "Pb", "Pb", "Pb", "Pb", "Pb"], "positions_angstrom": [[-5.533, 6.413, 5.5], [-1.116, 6.413, 5.5], [-9.951, 6.413, 5.5], [-8.822, 2.053, 5.5], [-4.404, 2.053, 5.5], [-13.239, 2.053, 5.5], [-6.631, 2.634, 5.838], [-2.214, 2.634, 5.838], [-11.049, 2.634, 5.838], [-7.725, 6.994, 5.838], [-3.307, 6.994, 5.838], [-12.142, 6.994, 5.838], [-5.537, 0.02, 6.148], [-1.119, 0.02, 6.148], [-9.954, 0.02, 6.148], [-8.819, 4.379, 6.148], [-4.402, 4.379, 6.148], [-13.236, 4.379, 6.148], [-6.582, 5.002, 5.744], [-2.165, 5.002, 5.744], [-11.0, 5.002, 5.744], [-7.773, 0.642, 5.743], [-3.356, 0.642, 5.743], [-12.191, 0.642, 5.743], [-7.744, 5.796, 7.663], [-3.326, 5.796, 7.663], [-12.161, 5.796, 7.663], [-6.613, 1.437, 7.663], [-2.195, 1.437, 7.663], [-11.03, 1.437, 7.663], [-8.81, 2.096, 7.854], [-4.392, 2.096, 7.854], [-13.227, 2.096, 7.854], [-5.547, 6.456, 7.854], [-1.129, 6.456, 7.854], [-9.964, 6.456, 7.854], [-7.73, 8.185, 8.246], [-3.313, 8.185, 8.246], [-12.148, 8.185, 8.246], [-6.626, 3.826, 8.246], [-2.209, 3.826, 8.246], [-11.044, 3.826, 8.246], [-8.835, 4.491, 8.42], [-4.417, 4.491, 8.42], [0.0, 4.491, 8.42], [-5.522, 0.132, 8.42], [-1.104, 0.132, 8.42], [-9.939, 0.132, 8.42], [-5.529, 5.241, 9.807], [-1.113, 5.239, 9.792], [-9.949, 5.237, 9.804], [-8.821, 0.882, 9.811], [-4.41, 0.883, 9.818], [0.015, 0.879, 9.803], [-6.617, 1.554, 9.956], [-2.201, 1.554, 9.963], [-11.032, 1.55, 9.964], [-7.744, 5.911, 9.947], [-3.32, 5.912, 9.959], [-12.152, 5.912, 9.954], [-5.541, 7.638, 10.365], [-1.112, 7.632, 10.364], [-9.953, 7.637, 10.363], [-8.824, 3.27, 10.373], [-4.402, 3.274, 10.374], [-13.24, 3.275, 10.36], [-6.634, 3.949, 10.558], [-2.221, 3.945, 10.558], [-11.051, 3.95, 10.566], [-7.72, 8.308, 10.554], [-3.305, 8.311, 10.568], [-12.135, 8.303, 10.566], [-7.746, 4.675, 12.061], [-3.319, 4.691, 12.143], [-12.162, 4.689, 12.104], [-6.624, 0.337, 12.225], [-2.191, 0.328, 12.069], [-11.027, 0.318, 12.163], [-8.839, 1.006, 12.064], [-4.424, 1.017, 12.077], [-13.245, 1.007, 12.048], [-5.516, 5.365, 12.058], [-1.106, 5.371, 12.03], [-9.94, 5.371, 12.066], [-7.748, 7.081, 12.416], [-3.326, 7.088, 12.437], [-12.17, 7.079, 12.455], [-6.604, 2.72, 12.443], [-2.192, 2.737, 12.454], [-11.033, 2.722, 12.434], [-8.808, 3.32, 12.67], [-4.397, 3.346, 12.688], [-13.23, 3.356, 12.632], [-5.555, 7.7, 12.648], [-1.122, 7.726, 12.65], [-9.954, 7.686, 12.67], [-2.767, 9.342, 14.775], [-1.259, 15.024, 14.88], [-0.122, 11.503, 15.011], [-5.938, 10.276, 15.129], [-4.967, 6.819, 15.02], [-3.535, 12.597, 15.175], [-9.72, 10.882, 15.067], [-8.441, 8.049, 15.122], [-7.37, 13.406, 14.772], [-12.099, 8.578, 15.048], [-11.027, 13.996, 14.842], [-1.916, 11.993, 18.073], [-0.718, 8.794, 18.017], [0.558, 14.346, 18.031], [-5.59, 12.75, 17.967], [-4.223, 9.601, 17.995], [-3.093, 15.129, 18.051], [-9.144, 13.584, 17.998], [-7.845, 10.388, 18.004], [-6.696, 15.926, 18.086], [-11.48, 11.176, 18.109], [-10.326, 7.973, 18.03], [-1.454, 14.048, 20.842], [-0.249, 10.877, 20.842], [0.956, 7.707, 20.842], [-5.068, 14.84, 20.842], [-3.863, 11.67, 20.842], [-2.658, 8.499, 20.842], [-8.682, 15.633, 20.842], [-7.477, 12.462, 20.842], [-6.272, 9.292, 20.842], [-11.092, 13.255, 20.842], [-9.887, 10.085, 20.842], [-2.257, 10.349, 23.702], [-1.052, 15.897, 23.702], [0.153, 12.727, 23.702], [-5.871, 11.142, 23.702], [-4.666, 7.971, 23.702], [-3.461, 13.519, 23.702], [-9.485, 11.934, 23.702], [-8.28, 8.764, 23.702], [-7.076, 14.312, 23.702], [-11.895, 9.556, 23.702], [-10.69, 15.105, 23.702]]}, "work_of_adhesion_is_capped": "The calculated work to part is larger than the metal's own work of cohesion, so the work of adhesion is the latter. The work to part is the interface's, and a margin of under about 0.1 J/m² doesn't settle which would break first.", "run_times": ["search of a film's placings with PET-MAD (140 atoms): 110 s on 16 vCPUs (AMD EPYC).", "r²SCAN+rVV10 relaxation of a slab, 5 runs (44 to 140 atoms): 45 to 299 s each on 16 vCPUs (AMD EPYC, Intel Xeon)."]}